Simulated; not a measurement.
{"formula": "Cs2NiO2", "space_group": "I4/mmm", "property": "electric field gradients and quadrupole couplings", "method": {"name": "r²SCAN+U+rVV10 (U = 2.4 eV on Ni)", "program": "our DFT code", "known_error": "In our tests on 74 crystals, none a known magnet or with a U, 83 quadrupole couplings lay typically 10% from the measured ones, but small ones can be far off, and in four salts with nearly degenerate d orbitals Fe's Mössbauer splittings were mostly 1.6 to 3 times too large."}, "notes": ["The gradients are for atoms at rest. Vzz is the tensor's principal value of largest size. A coupling is the size of eQVzz/h, for the isotope's tabulated quadrupole moment Q (Stone, IAEA, INDC(NDS)-0833, 2021).", "The gradient at Ni is less sure than the known error says. In our repeats of gradients over 0.3 × 10²¹ V/m² that passed our other checks, our DFT code's and VASP's sizes differed by over a quarter at 17 of 48 sites of Ni and 12 of 44 of Ir, against 4% of all others.", "The gradients are those of the magnetic state, whose order, uneven filling of the orbitals or slight distortion can give a site a gradient or an asymmetry that the structure's symmetry forbids. Where it makes a site's atoms differ, the largest is given. An NQR line leaves out the hyperfine field of that order, which would split it.", "The remaining notes are on the crystal's structure and ground state.", "In our tests on oxides, the gap in r²SCAN with a U missed measured ones by 0.5 eV on average, and was about as often too wide as too narrow.", "r²SCAN+U+rVV10 can choose the wrong magnetic order, or give one to a crystal that really has none."], "values": {"sites": {"Cs": {"Vzz_1e21_V_per_m2": 7.13, "asymmetry": 0.01, "isotope": "133Cs", "quadrupole_coupling_size_MHz": 0.591, "highest_NQR_line_MHz": 0.127}, "Ni": {"Vzz_1e21_V_per_m2": 0.25, "asymmetry": 0.02, "isotope": "61Ni", "quadrupole_coupling_size_MHz": 0.976, "highest_NQR_line_MHz": 0.488}, "O": {"Vzz_1e21_V_per_m2": -0.32, "asymmetry": 0.04, "Vzz_axis": "along c (towards a neighbouring Ni)", "isotope": "17O", "quadrupole_coupling_size_MHz": 0.2, "highest_NQR_line_MHz": 0.06}}}, "structure": {"cell": {"a": 4.336, "c": 13.553}, "sites": [["Cs", "4e", 0, 0, 0.3477], ["Ni", "2a", 0, 0, 0], ["O", "4e", 0, 0, 0.1248]], "relaxed_in": "r²SCAN+U+rVV10 (U = 2.4 eV on Ni)", "starting_structure": "a calculated one from the Materials Project"}, "ground_state": {"method": "r²SCAN+U+rVV10", "program": "our DFT code", "energy_above_hull_meV_per_atom": 0, "magnetic_order": "antiferromagnetic"}, "notes_on_the_results": {"notes": ["By Löwdin's projections, O's p orbital along the axis of Vzz holds 1.66 electrons, and the two across it 1.65 each on average. These counts move charge from anions to cations, so they compare only between sites with like neighbours, and to about 0.03 electron. In our tests an imbalance of under 0.2 electron followed the gradient poorly."]}, "run_times": {"this_property": ["Our DFT code, r²SCAN+U+rVV10 single point with electric field gradients (10 atoms, 144 k-points, spin-polarised): 16 s on 16 vCPUs (AMD EPYC).", "Our DFT code, r²SCAN+U+rVV10 single point (10 atoms, 144 k-points, spin-polarised): 16 s on 16 vCPUs (AMD EPYC).", "Together these used 8.5 vCPU-minutes."]}}